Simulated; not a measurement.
{"formula": "LaZrPd2", "space_group": "P4/mmm", "property": "orbital make-up of the electronic states", "method": {"name": "r²SCAN, with Löwdin's projections of the states", "program": "our DFT code", "known_error": "In our tests on 61 crystals, our DFT code and VASP agreed within 0.05 eV on a centre and 1 point on a share nine times in ten, but another choice of orbitals often changes a share by 10 to 60% of itself, and typically moves a centre by 0.1 eV, or by 0.3 for an early metal's d and 0.7 for a metal's p."}, "notes": ["Our DFT code projects the states on free atoms' orbitals, made orthogonal by Löwdin's method, and our own script averages over energy, so counts and shares are approximate.", "A shell's centre is the mean energy of the middle 80% of its filled states, over all its element's atoms, and its marks are the means around their 10% and 90% points. Its count includes its share of the bonds, so a formally empty shell has one too.", "Energies are from the Fermi level, and states are counted down to −12 eV, or −17 for La 5d and Zr 4d. A shell may have gaps between its marks, so its centre is a mean and needn't be a level. Weight in a distant band can pull a mark far out, and the centre too.", "Densities of states are of both spins, and are converged to about 5%, except beside narrow peaks and in dips. Those at the Fermi level are averaged over about 0.1 eV, so beside a steep edge they take in its tail.", "The rest of the states lies in shells that aren't named, such as most elements' outer s, or in no orbital, as between the atoms. Most metals' empty p shells aren't projected on, so their neighbours' counts and shares take in part of that weight.", "The d shell of La is wide enough to take in part of the neighbours' states, so its weight in the filled states and at the Fermi level can be too high.", "The f shell of La is empty in the free atom, so its count is mixed in from other states, and its weight in the filled states and at the Fermi level depends much on the projection."], "values": {"filled_shells": {"La 5d": {"electrons_per_atom": 2.2, "centre_eV": -1.77, "lower_mark_eV": -4.3, "upper_mark_eV": -0.2}, "La 4f": {"electrons_per_atom": 0.2, "centre_eV": -1.62, "lower_mark_eV": -3.9, "upper_mark_eV": -0.1}, "Zr 4d": {"electrons_per_atom": 2.9, "centre_eV": -2.68, "lower_mark_eV": -4.7, "upper_mark_eV": -0.3}, "Pd 4d": {"electrons_per_atom": 9.2, "centre_eV": -3.57, "lower_mark_eV": -4.5, "upper_mark_eV": -2.4}}, "states_at_the_fermi_level_per_eV_per_atom": 0.84, "mean_states_per_eV_per_atom_in_ranges_from_the_fermi_level": {"−1.5 to 0 eV": 0.57, "−0.3 to 0 eV": 0.93, "0 to 0.3 eV": 0.81, "0 to 1.5 eV": 1.05}, "shares_at_the_fermi_level_percent": {"La 5d": 36, "Zr 4d": 30, "Pd 4d": 11, "La 4f": 4, "the rest": 19}, "states_at_the_fermi_level_per_eV_per_atom_of_its_element": {"La 5d": 1.23, "La 4f": 0.12, "Zr 4d": 1.0, "Pd 4d": 0.19}}, "structure": {"cell": {"a": 3.395, "c": 7.471}, "sites": [["La", "1a", 0, 0, 0], ["Zr", "1b", 0, 0, 0.5], ["Pd", "2h", 0.5, 0.5, 0.3026]], "relaxed_in": "r²SCAN", "starting_structure": "a calculated one from the Alexandria database"}, "ground_state": {"method": "r²SCAN", "program": "our DFT code", "energy_above_hull_meV_per_atom": 84, "magnetic_order": "none"}, "notes_on_the_results": {"notes": ["Within 1.5 eV of the Fermi level the density of states, per eV and atom and averaged over about 0.1 eV, is highest (1.35) at +0.85 eV. Within 1.5 eV of the Fermi level it is lowest (0.23) at −1.10 eV."]}, "run_times": {"this_property": ["Our DFT code, r²SCAN single point with density of states (4 atoms, 605 k-points, 3,249-point k-mesh for the density of states): 22 s on 4 vCPUs (AMD EPYC)."]}}